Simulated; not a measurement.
{"formula": "Tl2Pd3PtS6", "space_group": "P-3m1", "property": "band gap", "method": {"name": "HSE06, without phonons or spin–orbit coupling, but for the values that name the coupling", "program": "dft", "known_error": "In our tests on nine compounds of Pd, Pt or Ir without moments, none an oxide, fluoride or chloride, HSE06 missed the measured gap by 0.3 eV on average, either way."}, "notes": ["The change that spin–orbit coupling makes to the gap is from HSE06 made self-consistent with it."], "structure": {"cell": {"a": 7.066, "c": 6.127}, "sites": [["Tl", "2d", "1/3", "2/3", 0.3802], ["Pd", "3e", 0.5, 0, 0], ["Pt", "1a", 0, 0, 0], ["S", "6i", 0.1691, 0.8309, 0.8033]], "relaxed_in": "r²SCAN", "starting_structure": "a calculated one from the Open Quantum Materials Database"}, "values": {"band_gap_eV": 1.48, "gap_type": "indirect", "valence_top_at": "M", "conduction_bottom_at": "H", "least_direct_gap_eV": 1.85, "least_direct_gap_at": "M", "band_gap_with_spin_orbit_eV": 1.45, "least_direct_gap_with_spin_orbit_eV": 1.82}, "ground_state": {"method": "r²SCAN", "program": "dft", "energy_above_hull_meV_per_atom": 0, "band_gap_eV": 0.9, "band_gap_with_spin_orbit_eV": 0.87, "magnetic_order": "none"}, "run_times": {"this_property": ["HSE06 single point with band energies, 2 runs (12 atoms): 9 s (18 k-points, bands at 1 k-point) and 44 s (80 k-points, bands at 6 k-points) on 16 vCPUs (Intel Xeon).", "HSE06+SOC single point with band energies (12 atoms, 18 k-points, bands at 1 k-point): 1.9 min on 16 vCPUs (Intel Xeon).", "Together these used 44 vCPU-minutes."]}}